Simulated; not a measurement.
{"formula": "CsTl3Cl4", "space_group": "Cmmm", "property": "orbital make-up of the electronic states", "method": {"name": "r²SCAN+rVV10, with Löwdin's projections of the states", "program": "our DFT code", "known_error": "In our tests on 61 crystals, our DFT code and VASP agreed within 0.05 eV on a centre and 1 point on a share nine times in ten, but another choice of orbitals often changes a share by 10 to 60% of itself, and typically moves a centre by 0.1 eV, or by 0.3 for an early metal's d and 0.7 for a metal's p."}, "notes": ["Our DFT code projects the states on free atoms' orbitals, made orthogonal by Löwdin's method, and our own script averages over energy, so counts and shares are approximate.", "A shell's centre is the mean energy of the middle 80% of its filled states, over all its element's atoms, and its marks are the means around their 10% and 90% points. Its count includes its share of the bonds, so a formally empty shell has one too.", "Energies are from the valence-band top, and states are counted down to −17 eV. A shell may have gaps between its marks, so its centre is a mean and needn't be a level. Weight in a distant band can pull a mark far out, and the centre too.", "The shares of the highest filled and the lowest empty state are means over any states that are degenerate with them. Those within 0.3 eV can differ, since a flatter band nearby can outweigh that state.", "The rest of the states lies in shells that aren't named, such as most elements' outer s, or in no orbital, as between the atoms. Most metals' empty p shells aren't projected on, so their neighbours' counts and shares take in part of that weight.", "The empty d shell of Cs isn't projected on, so the other atoms' shares take in part of that weight.", "These states are calculated without spin–orbit coupling, which would split Cs 5p and Tl 6p.", "The remaining notes are on the crystal's structure and ground state.", "Without spin–orbit coupling, the gap in r²SCAN+rVV10 of a halide of Tl or Pb is typically about 10% too narrow.", "With spin–orbit coupling a gap in r²SCAN+rVV10 is usually too narrow, so it needn't be nearer the real one than the gap without."], "values": {"filled_shells": {"Cs 5p": {"electrons_per_atom": 6.0, "centre_eV": -6.96, "lower_mark_eV": -7.1, "upper_mark_eV": -6.4}, "Tl 6s": {"electrons_per_atom": 1.9, "centre_eV": -3.4, "lower_mark_eV": -4.6, "upper_mark_eV": -0.4}, "Tl 6p": {"electrons_per_atom": 0.7, "centre_eV": null, "lower_mark_eV": null, "upper_mark_eV": -1.6}, "Cl 3p": {"electrons_per_atom": 5.5, "centre_eV": -1.82, "lower_mark_eV": -3.3, "upper_mark_eV": -0.7}}, "shares_within_0.3_eV_of_the_valence_band_top_percent": {"Cl 3p": 64, "Tl 6s": 34, "Tl 6p": 1, "the rest": 2}, "shares_within_0.3_eV_of_the_conduction_band_bottom_percent": {"Tl 6p": 83, "Cl 3p": 3, "Tl 6s": 1, "the rest": 14}, "shares_of_the_highest_filled_state_percent": {"Cl 3p": 64, "Tl 6s": 35, "the rest": 1}, "shares_of_the_lowest_empty_state_percent": {"Tl 6p": 85, "Cl 3p": 1, "the rest": 14}}, "structure": {"cell": {"a": 9.188, "b": 13.001, "c": 4.603}, "sites": [["Cs", "2a", 0, 0, 0], ["Tl", "2b", 0.5, 0, 0], ["Tl", "4f", 0.25, 0.25, 0.5], ["Cl", "4h", 0.2645, 0, 0.5], ["Cl", "4i", 0, 0.2567, 0]], "relaxed_in": "r²SCAN+rVV10", "starting_structure": "a calculated one from the Alexandria database"}, "ground_state": {"method": "r²SCAN+rVV10", "program": "our DFT code", "energy_above_hull_meV_per_atom": 51, "magnetic_order": "none"}, "notes_on_the_results": {"notes": ["Part of Tl 6p lies far down, among the s bands, which pull its lower mark down to −14.1 eV, and can pull its centre too, which comes out at −4.28 eV, so neither is given as a value.", "The highest energy at which Cs 5p holds most of the states is −6.82 eV, and the next band begins 1.90 eV above that."]}, "run_times": {"this_property": ["Our DFT code, r²SCAN+rVV10 single point with density of states (8 atoms, 96 k-points, 768-point k-mesh for the density of states): 26 s on 16 vCPUs (Intel Xeon)."]}}